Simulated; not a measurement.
{"formula": "Cr5Si3", "space_group": "I4/mcm", "property": "relaxed structure and ground state", "method": {"name": "optB88-vdW", "program": "VASP 6.6.1", "in_general": "The crystal is relaxed with density functional theory in VASP, a plane-wave PAW code, using optB88-vdW, a nonlocal van der Waals functional, with spin. DFT starts from a learned potential's guess (PET-MAD or PET-OMat) where that lies near the starting structure, and from the starting structure too where the guess goes far. A few collinear magnetic orders are tried wherever a moment survives, and the relaxation keeps the starting symmetry unless such an order lowers it. All this is at 0 K, for perfectly ordered crystals, without zero-point energy, spin–orbit coupling or a Hubbard U. VASP gives the energies, forces and stresses, and our own optimiser moves the atoms and the cell, with the stress corrected for the finite cutoff."}, "values": {"volume_Å3_per_atom": 11.79, "density_g_per_cm3": 6.06, "formation_energy_eV_per_atom": -0.206, "band_gap_eV": 0.0, "magnetic_order": "none"}, "structure": {"cell": {"a": 9.076, "c": 4.582}, "sites": [["Cr", "4b", 0, 0.5, 0.25], ["Cr", "16k", 0.0766, 0.229, 0], ["Si", "4a", 0, 0, 0.25], ["Si", "8h", 0.167, 0.667, 0]], "relaxed_in": "optB88-vdW", "starting_structure": "a measured one from the Crystallography Open Database", "before_relaxation": {"space_group": "I4/mcm", "cell": {"a": 9.17, "c": 4.636}, "sites": [["Cr", "4b", 0, 0.5, 0.25], ["Cr", "16k", 0.075, 0.224, 0], ["Si", "4a", 0, 0, 0.25], ["Si", "8h", 0.165, 0.665, 0]]}}, "measured": ["Measured at an unlisted temperature: a = 9.170 Å and c = 4.636 Å (Dauben et al., Journal of Physical Chemistry 60, 443, 1956; COD 1527284). The relaxed volume is 3.2% smaller. In the measured cell, the relaxed fractional coordinates put every atom within 0.05 Å of its measured place."], "notes_on_the_results": {"notes": ["Relaxed Cr₅Si₃: space group I4/mcm, 16 atoms in the primitive cell, 11.79 Å³ per atom, 6.06 g/cm³", "Neighbours: Cr1 has 10 Cr (2 at 2.29 and 8 at 2.80 Å) and 4 Si at 2.43 Å. Cr2 has 6 Si at 2.39 to 2.61 Å and 9 Cr at 2.50 to 3.10 Å. Si1 has 2 Si at 2.29 Å and 8 Cr at 2.47 Å. Si2 has 10 Cr at 2.39 to 2.61 Å.", "Formation energy: −0.206 eV per atom, from antiferromagnetic bcc Cr (space group Im-3m) and Si (space group Fd-3m).", "Magnetism: no moments. No lower state came from starting with parallel or opposed spins.", "Band gap (optB88-vdW): none, so it is a metal. The density of states at the Fermi level, averaged over about 0.1 eV, is 0.88 per eV per atom."]}, "run_times": {"this_calculation": ["VASP, optB88-vdW single point, 27 runs: from 47 s (16 atoms, 160 k-points, light settings) to 16 min (32 atoms, 80 k-points, spin-polarised, light settings) on 32 vCPUs, summing to 2.9 h.", "The learned potential PET-OMat, finite-difference Hessian to precondition DFT's relaxation, 6 runs (16 atoms): 9 to 14 s each on 4 vCPUs (AMD EPYC), summing to 67 s.", "VASP, optB88-vdW relaxation, 6 runs (16 atoms, 160 k-points): from 4.5 min (3 steps) to 32 min (spin-polarised, 6 steps) on 32 vCPUs, summing to 1.7 h.", "VASP, optB88-vdW single point with band energies (16 atoms, 320 k-points, bands at 82 k-points): 6.0 min on 32 vCPUs (AMD EPYC).", "Together these used 151 vCPU-hours."]}}